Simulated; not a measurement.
{"formula": "Li2GeO3", "space_group": "Cmc2_1", "property": "band gap", "method": {"name": "HSE06, without phonons or spin–orbit coupling, but for the values that name the coupling", "program": "dft"}, "notes": ["Coordinates of k are in the reciprocal axes of the conventional cell."], "caution": "The crystal's structure or ground state is in some doubt; see the notes after the results.", "values": {"band_gap_eV": 5.67, "gap_type": "indirect", "valence_top_at": "zone-boundary point k = (0, 0, 0.5)", "conduction_bottom_at": "Γ", "least_direct_gap_eV": 5.73, "least_direct_gap_at": "Γ", "band_gap_with_spin_orbit_eV": 5.67}, "measured": ["The measured optical gap is 6 eV, at an unstated temperature, from the intrinsic absorption, on a crystal, taken here to be of the form with space group Cmc2_1 (Trukhin et al., Journal of Luminescence, 1997).", "A measured optical gap includes the effect of vibrations, which usually narrow it, by as much as 1 eV in the widest gaps. The exciton's binding lowers it too, and only some calculations include that. It can lie above a calculated one where the gap is indirect or forbidden, or where it is read from a Tauc plot, which depends on the kind of transition that is assumed.", "Measured: optical gap 6.0 eV."], "structure": {"cell": {"a": 9.583, "b": 5.449, "c": 4.852}, "sites": [["Li", "8b", 0.1755, 0.158, 0], ["Ge", "4a", 0, 0.3209, 0.4912], ["O", "4a", 0, 0.3655, 0.8621], ["O", "8b", 0.1532, 0.1813, 0.3974]], "relaxed_in": "r²SCAN", "starting_structure": "a measured one from the Crystallography Open Database"}, "ground_state": {"method": "r²SCAN", "program": "dft", "energy_above_hull_meV_per_atom": 5, "band_gap_eV": 4.48, "magnetic_order": "none"}, "notes_on_the_results": {"notes": ["Spin–orbit coupling doesn't change the gap in r²SCAN on this structure, and so is taken not to change HSE06's.", "The remaining notes are on the crystal's structure and ground state.", "The crystal lies 5 meV per atom above another structure of this formula, one built by analogy with a form of Li₂SnO₃, in space group C2/c."], "on_the_method": {"known_error": "In our tests on crystals other than halides to which it gave 4 to 6 eV, HSE06 missed 14 measured band gaps by 0.4 eV on average, nearly always too narrow, and 28 edges of absorption by as much, either way."}}, "run_times": {"this_property": ["HSE06 single point with band energies (12 atoms, 48 k-points, bands at 5 k-points): 20 s on 16 vCPUs (AMD EPYC).", "r²SCAN+SOC single point with band energies (12 atoms, 96 k-points, with a search for the band edges over many further k-points): 17 s on 16 vCPUs (AMD EPYC).", "Together these used 9.9 vCPU-minutes.", "Of these, the runs added for a study of the band edges with spin–orbit coupling (methods run: r²SCAN+SOC) used 4.5 vCPU-minutes.", "A calculation may also rest on runs that weren't added for it."]}}